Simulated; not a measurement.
{"material": "amorphous Sb₂₉Ge₂₈Si₆S₃₇", "family": "selector and phase-change alloys", "design": {"base": "S", "second": "Ge", "second_percent": 28, "third": "Si", "third_percent": 6, "fourth": "Sb", "fourth_percent": 29}, "nominal_atomic_percent": {"Ge": 28.0, "S": 37.0, "Sb": 29.0, "Si": 6.0}, "method": "One cell of this glass, which learned potentials quenched from the melt and DFT then relaxed. One cell's values scatter about the glass's. The melts were cooled under a load, which was chosen to bring six trial glasses near their measured densities. So fast a quench leaves more disorder than a real glass has, and the composition may really crystallise or unmix. VASP then calculated the cells in r²SCAN+rVV10 at one k-point, without spin. A cell counts as relaxed if no force is over 0.15 eV/Å. A learned potential proposes how the ions follow a strain or a field, and directions in which it slides are pinned. That can leave one cell's modulus a fifth too high. The moduli are Voigt's averages, an upper bound. Neighbours are counted within 0.4 Å of the sum of their covalent radii but not across four-membered rings, and their means are over the atoms. The mean bond length averages each kind of bond's median. The formation energy is from the elements' crystals and molecules, whose runs had their own cutoff and k-meshes, with no correction. The electrons' responses are plain r²SCAN's. The spectrum is of independent electrons on a finer mesh, with the empty bands raised by HSE06's shift. Tauc's line is fitted where α is 100,000 to 400,000 per cm. The index is at 1550 nm, from that spectrum alone. The index leaves out the defects' absorption, below the Tauc gap or under 0.25 eV in r²SCAN. A nearly gapless cell's index can be a fifth from the others'.", "check_against_measurements": {"summary": "Against measurements on chalcogenide films and glasses, this method's mean error, and its root-mean-square error in a change, were: density 3% low and 4% (32 cases, and 1 with no value); Young's modulus 14% low and 20% (32 cases); index 7% high and 11% (18 cases); dielectric constant κ 4% high and 24% (8 cases, and 2 with no value); Tauc gap 22% low and 29% (27 cases). Over amorphous materials of all sorts, they were 1% high and 2% for 50 bond lengths, and 1% high and 13% for 53 coordination numbers. Between like materials the Tauc gap did no better than predicting no change. There were too few cases to judge dielectric constant κ. No formation energy or thermal conductivity was compared.", "properties": {"density": {"bar": "met", "least_change_taken_as_resolved": "10%"}, "Young's modulus": {"bar": "missed, with an error in a change of 20%, against a bar of 13% and 44% for predicting no change", "least_change_taken_as_resolved": "22%"}, "refractive index": {"bar": "missed, with an error in a change of 11%, against a bar of 3.5% and 22% for predicting no change", "least_change_taken_as_resolved": "13%"}, "mean bond length": {"bar": "missed, with an error in a change of 2.7% among films, against a bar of 2% and 22% for predicting no change", "least_change_taken_as_resolved": "4%"}, "mean coordination number": {"bar": "missed, with an error in a change of 13% (15% among films), against a bar of 10% and 69% for predicting no change", "least_change_taken_as_resolved": "17%"}}, "failed": {"Tauc gap, between like materials": "an error in a change of 29%, against a bar of 9% and 24% for predicting no change"}}, "atoms_in_the_cell": {"Ge": 27, "S": 36, "Sb": 28, "Si": 6}, "density_g_per_cm3": 4.25, "youngs_modulus_gpa": 31.418, "mean_coordination": 3.01, "mean_bond_length_angstrom": 2.501, "formation_energy_ev_per_atom": -0.146, "bulk_modulus_gpa": 23.943, "shear_modulus_gpa": 12.26, "failures": [], "structure_from_the_learned_potential": {"cubic_cell_side_angstrom": 13.716, "positions_angstrom": {"Ge": [[8.53, 10.478, 2.639], [10.074, 12.289, 7.529], [12.309, 7.633, 4.962], [12.928, 4.913, 10.664], [1.27, 7.49, 6.29], [10.829, 4.412, 5.818], [7.078, 2.496, 10.445], [11.957, 4.096, 12.812], [12.045, 12.004, 12.618], [6.479, 10.024, 13.327], [4.017, 2.71, 12.47], [1.689, 4.854, 10.939], [2.175, 2.181, 4.428], [7.987, 11.804, 0.567], [7.156, 4.067, 5.151], [6.187, 9.928, 10.849], [12.123, 1.777, 13.611], [0.339, 11.243, 11.332], [5.99, 0.257, 4.411], [1.081, 11.012, 0.818], [5.314, 5.167, 6.546], [4.289, 0.53, 1.438], [11.501, 12.286, 5.462], [5.963, 11.879, 9.281], [7.318, 7.779, 0.164], [9.528, 4.119, 12.632], [12.475, 11.045, 3.459]], "S": [[5.468, 6.483, 0.215], [2.231, 6.643, 8.113], [13.252, 8.891, 6.596], [0.627, 2.752, 6.106], [9.128, 10.3, 6.717], [12.026, 8.783, 3.105], [5.687, 7.515, 3.523], [5.04, 8.004, 10.445], [6.386, 0.023, 2.237], [4.038, 12.926, 4.927], [0.409, 12.875, 6.712], [11.367, 0.345, 11.994], [4.675, 9.83, 0.984], [2.227, 11.022, 2.727], [6.762, 10.531, 4.078], [10.324, 6.702, 5.384], [2.144, 11.655, 12.705], [11.702, 0.799, 4.894], [0.274, 6.142, 4.783], [2.894, 8.71, 5.311], [5.941, 7.281, 6.948], [12.186, 1.199, 8.344], [2.718, 7.155, 2.267], [0.792, 13.114, 10.165], [1.07, 0.327, 3.472], [1.804, 2.61, 11.826], [11.762, 11.398, 8.933], [12.888, 12.212, 1.036], [5.59, 2.411, 4.835], [1.596, 5.962, 13.005], [3.534, 5.204, 5.062], [0.402, 8.98, 0.315], [8.807, 3.648, 6.634], [10.216, 11.886, 3.318], [5.72, 10.937, 7.193], [7.75, 13.398, 5.699]], "Sb": [[9.007, 7.806, 2.263], [4.114, 8.431, 8.134], [6.058, 1.577, 8.185], [5.346, 4.472, 10.96], [13.209, 5.579, 0.94], [8.85, 9.876, 10.243], [8.886, 6.628, 12.168], [12.518, 5.131, 7.994], [8.092, 2.663, 0.636], [0.906, 8.992, 9.988], [8.438, 12.718, 9.801], [10.831, 7.386, 8.412], [12.319, 7.523, 10.861], [10.391, 1.451, 1.945], [8.453, 6.005, 9.369], [4.059, 13.679, 9.364], [10.85, 4.117, 3.012], [4.105, 3.676, 8.45], [7.48, 0.582, 12.235], [4.671, 0.123, 12.35], [9.497, 3.409, 10.047], [1.375, 3.551, 2.065], [9.885, 10.461, 12.844], [8.092, 4.86, 2.714], [1.027, 1.381, 0.278], [10.96, 7.912, 0.003], [2.294, 8.329, 12.499], [4.218, 3.253, 1.39]], "Si": [[3.717, 7.094, 4.156], [13.106, 12.999, 8.612], [13.145, 1.074, 6.411], [2.905, 13.057, 3.092], [7.425, 11.279, 5.93], [4.658, 7.794, 1.649]]}}, "structure_relaxed_by_dft": {"cubic_cell_side_angstrom": 13.777, "positions_angstrom": {"Ge": [[8.588, 10.563, 2.651], [10.172, 12.126, 7.427], [12.419, 7.552, 5.195], [13.122, 5.03, 10.995], [1.382, 7.473, 6.416], [10.986, 4.206, 5.699], [6.959, 2.402, 10.378], [11.931, 4.01, 12.932], [12.104, 12.059, 12.645], [6.562, 10.206, 13.382], [4.007, 2.586, 12.498], [1.894, 4.845, 11.102], [2.179, 2.333, 4.351], [8.218, 11.901, 0.493], [7.12, 4.122, 5.069], [6.204, 10.159, 10.902], [12.192, 1.713, 0.014], [0.365, 11.32, 11.401], [6.021, 0.281, 4.393], [1.082, 11.089, 0.824], [5.335, 5.219, 6.512], [4.402, 0.396, 1.313], [11.536, 12.336, 5.351], [5.998, 12.014, 9.177], [7.393, 7.942, 0.201], [9.51, 4.104, 12.53], [12.692, 11.035, 3.503]], "S": [[5.5, 6.678, 0.207], [2.409, 6.63, 8.216], [13.393, 8.796, 6.833], [0.577, 2.768, 6.125], [9.163, 10.208, 6.557], [12.087, 8.768, 3.374], [5.718, 7.652, 3.557], [5.087, 8.195, 10.521], [6.51, 0.07, 2.251], [4.044, 13.062, 4.921], [0.474, 12.948, 6.647], [11.57, 0.385, 12.023], [4.787, 10.024, 1.046], [2.25, 11.136, 2.729], [6.752, 10.649, 4.004], [10.47, 6.581, 5.583], [2.137, 11.809, 12.788], [11.788, 0.785, 4.833], [0.343, 6.072, 5.024], [2.931, 8.755, 5.387], [6.011, 7.289, 7.028], [12.193, 1.052, 8.306], [2.759, 7.342, 2.276], [0.876, 13.055, 10.062], [1.102, 0.43, 3.304], [1.771, 2.638, 11.989], [11.904, 11.299, 8.812], [12.911, 12.244, 1.008], [5.533, 2.44, 4.846], [1.769, 6.065, 13.082], [3.572, 5.276, 4.998], [0.504, 9.011, 0.373], [8.832, 3.506, 6.384], [10.309, 11.926, 3.295], [5.779, 10.917, 7.158], [7.798, 13.417, 5.681]], "Sb": [[8.982, 7.777, 2.408], [4.176, 8.516, 8.188], [6.211, 1.594, 7.977], [5.191, 4.442, 10.894], [12.484, 5.27, 1.437], [8.857, 10.107, 10.244], [9.115, 6.714, 12.484], [11.734, 4.506, 8.748], [7.971, 2.592, 0.367], [0.91, 9.023, 10.161], [8.558, 12.88, 9.551], [11.011, 7.359, 8.748], [12.451, 7.614, 11.252], [10.17, 1.351, 1.78], [8.317, 6.783, 9.743], [4.122, 0.062, 9.163], [10.402, 3.982, 2.937], [4.157, 3.596, 8.307], [7.523, 0.435, 12.174], [4.679, 13.762, 12.197], [9.105, 3.992, 9.882], [1.648, 3.898, 2.029], [9.999, 10.42, 12.868], [7.727, 4.968, 2.519], [1.09, 1.488, 0.625], [11.214, 7.782, 0.486], [2.416, 8.392, 12.593], [4.387, 3.113, 1.364]], "Si": [[3.745, 7.194, 4.154], [13.215, 12.951, 8.526], [13.216, 1.06, 6.381], [2.971, 13.175, 3.042], [7.464, 11.288, 5.867], [4.709, 7.974, 1.676]]}}, "run_times": ["melt and quench on a learned NEP in LAMMPS, and an anneal on PET-MAD-S 1.6, 6 runs (97 to 103 atoms): 928 to 1,022 s each on 4 vCPUs (AMD EPYC).", "r²SCAN+rVV10 relaxation in VASP, 6 runs (97 to 103 atoms): 400 to 1,308 s each on 16 vCPUs (AMD EPYC, Intel Xeon).", "r²SCAN response to a field in VASP, 3 runs (97 to 103 atoms): 2,911 to 3,896 s each on 16 vCPUs (AMD EPYC).", "r²SCAN+rVV10 force constants in VASP, 3 runs (97 to 103 atoms): 381 to 916 s each on 16 vCPUs (AMD EPYC, Intel Xeon).", "r²SCAN+rVV10 elastic constants in VASP, 6 runs (97 to 103 atoms): 699 to 1,230 s each on 16 vCPUs (AMD EPYC, Intel Xeon).", "HSE06 levels in VASP, 4 runs (97 to 103 atoms): 148 to 244 s each on 16 vCPUs (AMD EPYC, Intel Xeon).", "r²SCAN optical spectrum in VASP, 4 runs (97 to 103 atoms): 322 to 1,210 s each on 16 vCPUs (AMD EPYC, Intel Xeon).", "r²SCAN response to a field in VASP, with no result: 151 s on 16 vCPUs (AMD EPYC)."]}